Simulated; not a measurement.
{"formula": "ScIr2Ga3", "space_group": "Cmcm", "property": "Bader charges", "method": {"name": "r²SCAN, with Bader's analysis of the density", "program": "our DFT code", "known_error": "In our tests on over 100 crystals, our DFT code's and VASP's mean charges of an element differed by 0.01 e in the median, and by about 0.3 e at most, in perchlorates, where our DFT code's match a calculation with all the electrons."}, "notes": ["Sites are numbered by element in the order of the structure's list, and are given only where an element's atoms differ by 0.05 e or more.", "A Bader charge is not an oxidation state: in a salt it's usually smaller, and in an alloy it also counts how the atoms share the space.", "Our own script averages the atoms' charges, and gives any maximum of the density on a bond between two like atoms of a non-metal or metalloid to those atoms.", "Electrons between the atoms, as in an electride, count as an atom's unless the density has a maximum there.", "The values leave out spin–orbit coupling."], "structure": {"cell": {"a": 8.905, "b": 7.946, "c": 5.611}, "sites": [["Sc", "4c", 0, 0.1093, 0.25], ["Ir", "8e", 0.2656, 0, 0], ["Ga", "4c", 0, 0.4795, 0.25], ["Ga", "8g", 0.1571, 0.7693, 0.25]], "relaxed_in": "r²SCAN", "starting_structure": "a calculated one from the Alexandria database"}, "values": {"mean_charges_e": {"Sc": 1.62, "Ir": -1.31, "Ga": 0.33}, "charges_of_unlike_sites_e": {"Ga1": 0.38, "Ga2": 0.31}, "mean_basin_volumes_Å3": {"Sc": 11.7, "Ir": 21.8, "Ga": 14.7}}, "ground_state": {"method": "r²SCAN", "program": "our DFT code", "energy_above_hull_meV_per_atom": 92, "magnetic_order": "none"}, "run_times": {"this_property": ["Our DFT code, r²SCAN single point with Bader charges (12 atoms, 500 k-points): 20 s on 16 vCPUs (Intel Xeon)."]}}